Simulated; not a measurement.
{"formula": "PrH2", "space_group": "Fm-3m", "property": "relaxed structure and ground state", "method": {"name": "AM05", "program": "VASP 6.6.1", "in_general": "The crystal is relaxed with density functional theory in VASP, a plane-wave PAW code, using AM05, a GGA functional, with spin. DFT starts from a learned potential's guess (PET-MAD or PET-OMat) where that lies near the starting structure, and from the starting structure too where the guess goes far. A few collinear magnetic orders are tried wherever a moment survives, and the relaxation keeps the starting symmetry unless such an order lowers it. All this is at 0 K, for perfectly ordered crystals, without zero-point energy, spin–orbit coupling, a Hubbard U or long-range dispersion forces. VASP gives the energies, forces and stresses, and our own optimiser moves the atoms and the cell, with the stress corrected for the finite cutoff.", "caveats": ["Holding 4f in the core can leave false steps in formation energy against La and Lu, which keep it in the valence. We haven't measured them in AM05. A frozen 4f shell overstates the lanthanides' contraction. In our r²SCAN tests against measured cells, insulators' volumes were typically 2% too large with Pr or Nd and 1 to 2% too small with Dy to Tm, against 0.5% too large with Y, La or Lu.", "H₂ and N₂ may have been run in smaller boxes in this functional, which moves their energies by about 4 and 3 meV per atom.", "Our PAW files hold the 4f electrons of Pr in the core, as those of a trivalent ion, so its 4f moments and levels are left out unless a method treats that shell by name."]}, "notes": ["Pr is calculated as trivalent, with its 4f electrons held in the core, so their moment and levels are left out.", "Holding 4f in the core can leave false steps in formation energy against La and Lu, which keep it in the valence. We haven't measured them in AM05. A frozen 4f shell overstates the lanthanides' contraction. In our r²SCAN tests against measured cells, insulators' volumes were typically 2% too large with Pr or Nd and 1 to 2% too small with Dy to Tm, against 0.5% too large with Y, La or Lu."], "values": {"volume_Å3_per_atom": 13.9, "density_g_per_cm3": 5.69, "formation_energy_eV_per_atom": -0.599, "band_gap_eV": 0.0, "magnetic_order_without_4f_moments": "none"}, "structure": {"cell": {"a": 5.505}, "sites": [["Pr", "4a", 0, 0, 0], ["H", "8c", 0.25, 0.25, 0.25]], "relaxed_in": "AM05", "starting_structure": "a measured one, of the deuterated compound, from the Crystallography Open Database", "before_relaxation": {"space_group": "Fm-3m", "cell": {"a": 5.491}, "sites": [["Pr", "4a", 0, 0, 0], ["H", "8c", 0.25, 0.25, 0.25]]}}, "measured": ["Measured at an unlisted temperature: a = 5.491 Å (Arons and Cable, Solid State Communications 55, 835, 1985; COD 1537670). That crystal had deuterium in place of hydrogen. The relaxed volume is 0.8% larger."], "notes_on_the_results": {"notes": ["Relaxed PrH₂: space group Fm-3m, 3 atoms in the primitive cell, 13.90 Å³ per atom, 5.69 g/cm³", "Neighbours: Pr has 8 H at 2.38 Å and 12 Pr at 3.89 Å [PrH₈ cube]. H has 4 Pr at 2.38 Å.", "Formation energy: −0.599 eV per atom, from double hcp Pr (space group P6_3/mmc) and H₂ molecules.", "Magnetism: no moments. No lower state came from starting with parallel spins. The first, coarse run had moments, which died in the relaxation. Pr's 4f moment is left out, since its 4f electrons are held in the core.", "Band gap (AM05): none, so it is a metal. The density of states at the Fermi level, averaged over about 0.1 eV, is 0.27 per eV per atom."]}, "run_times": {"this_calculation": ["VASP, AM05 single point, 3 runs (3 atoms, light settings): from 4 s (8×8×8 k-mesh) to 9 s (5×5×5 k-mesh, spin-polarised) on 16 vCPUs (AMD EPYC), summing to 19 s.", "The learned potential PET-OMat, finite-difference Hessian to precondition DFT's relaxation, 3 runs (3 atoms): 11 to 15 s each on 4 vCPUs (Intel Xeon), summing to 37 s.", "VASP, AM05 relaxation, 3 runs (3 atoms, 3 steps): from 22 s (8×8×8 k-mesh, spin-polarised) to 26 s (14×14×14 k-mesh) on 16 vCPUs, summing to 71 s.", "VASP, AM05 single point with band energies (3 atoms, 1,024 k-points, bands at 108 k-points): 13 s on 16 vCPUs (AMD EPYC).", "Together these used 30 vCPU-minutes."]}}